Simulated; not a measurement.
{"formula": "MnGaAlO4", "space_group": "Cmcm", "property": "orbital make-up of the electronic states", "method": {"name": "r²SCAN+U (U = 1.7 eV on Mn), with Löwdin's projections of the states", "program": "our DFT code", "known_error": "In our tests on eleven compounds of Cr to Ni, VASP's U, which acts on other orbitals than our DFT code's, gave the d states 1 to 9 points more of the valence edge, in one made the lowest empty state another band's, and moved the d states' centre up by up to 0.4 eV and the anion's p down by up to 0.6 in the five where those were compared, while another choice of orbitals often changes a share by 10 to 60% of itself."}, "notes": ["Our DFT code projects the states on free atoms' orbitals, made orthogonal by Löwdin's method, and our own script averages over energy, so counts and shares are approximate.", "A shell's centre is the mean energy of the middle 80% of its filled states, over all its element's atoms, and its marks are the means around their 10% and 90% points. Its count includes its share of the bonds, so a formally empty shell has one too.", "What a shell has below the lowest energy that is counted, as in the 2s bands of N, O and F, is left out, so its count can be short.", "Energies are from the valence-band top, and states are counted down to −12 eV, or −17 for Ga 4s. A shell may have gaps between its marks, so its centre is a mean and needn't be a level. Weight in a distant band can pull a mark far out, and the centre too.", "The U lowers the filled states of the shell that it acts on and raises the empty ones, so these figures depend on its size.", "The shares of the highest filled and the lowest empty state are means over any states that are degenerate with them. Those within 0.3 eV can differ, since a flatter band nearby can outweigh that state.", "The remaining notes are on the crystal's structure and ground state.", "In our tests on oxides of divalent Mn or Ni, the gap in r²SCAN with a U was mostly too narrow, by up to 1.8 eV.", "r²SCAN+U can choose the wrong magnetic order, or give one to a crystal that really has none."], "caution": "Some of these results are doubtful; see the notes after them.", "values": {"filled_shells": {"Mn 3d": {"electrons_per_atom": 5.2, "centre_eV": -2.36, "lower_mark_eV": -4.9, "upper_mark_eV": -0.4}, "Ga 4s": {"electrons_per_atom": 0.5, "centre_eV": -7.03, "lower_mark_eV": -7.6, "upper_mark_eV": -5.2}, "Ga 4p": {"electrons_per_atom": 0.8, "centre_eV": -5.0, "lower_mark_eV": -6.4, "upper_mark_eV": -3.2}, "Al 3p": {"electrons_per_atom": 0.7, "centre_eV": -4.91, "lower_mark_eV": -6.7, "upper_mark_eV": -2.9}, "O 2p": {"electrons_per_atom": 5.1, "centre_eV": -4.02, "lower_mark_eV": -6.5, "upper_mark_eV": -2.0}}, "shares_within_0.3_eV_of_the_valence_band_top_percent": {"Mn 3d": 53, "O 2p": 42, "the rest": 4}, "shares_within_0.3_eV_of_the_conduction_band_bottom_percent": {"Ga 4s": 25, "O 2p": 7, "Ga 4p": 3, "Al 3p": 2, "Mn 3d": 1, "the rest": 62}, "shares_of_the_highest_filled_state_percent": {"O 2p": 49, "Mn 3d": 48, "the rest": 2}, "shares_of_the_lowest_empty_state_percent": {"Ga 4s": 26, "O 2p": 4, "Al 3p": 1, "Ga 4p": 1, "Mn 3d": 1, "the rest": 67}}, "structure": {"cell": {"a": 5.855, "b": 8.893, "c": 6.055}, "sites": [["Mn", "4a", 0, 0, 0], ["Ga", "4c", 0, 0.3493, 0.25], ["Al", "4c", 0, 0.6462, 0.25], ["O", "8f", 0, 0.2448, 0.5089], ["O", "8g", 0.2229, 0.506, 0.25]], "relaxed_in": "r²SCAN+U (U = 1.7 eV on Mn)", "starting_structure": "a calculated one from the Alexandria database"}, "ground_state": {"method": "r²SCAN+U", "program": "our DFT code", "energy_above_hull_meV_per_atom": 106, "magnetic_order": "antiferromagnetic"}, "notes_on_the_results": {"notes": ["The rest of the states lies in shells that aren't named, such as most elements' outer s, or in no orbital, as between the atoms. At the conduction-band bottom it is so large that the named shells are a poor description. Most metals' empty p shells aren't projected on, so their neighbours' counts and shares take in part of that weight."]}, "run_times": {"this_property": ["Our DFT code, r²SCAN+U single point with density of states (14 atoms, 100 k-points, 1,296-point k-mesh for the density of states, spin-polarised): 42 s on 16 vCPUs (AMD EPYC)."]}}